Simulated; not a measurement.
{"formula": "Nd2Ni2In", "space_group": "P4/mbm", "property": "optical response and colour of a metal", "method": {"name": "r²SCAN", "program": "our DFT code", "known_error": "In our tests on 21 metals, its reflectance near 633 nm missed the measured one by 4 percentage points in the median, but by 19 to 28 in copper, TiN and AuAl₂, and in an earlier test by 38 in VN."}, "notes": ["The spectrum is that of independent particles, without local fields or spin–orbit coupling. The free electrons' damping isn't calculated, but taken as 0.1 eV. The transitions between bands are smeared by 0.1 eV, and their lifetimes, which would smooth peaks and dips, are left out.", "A reflectance is a flat surface's at normal incidence, and the colour is that of its mirror reflection in daylight. They and ε are means over polarisations. The film is free-standing and has that mean ε, and the sunlight is AM1.5G. The sphere is far smaller than the wavelength, and a value for a range is a mean over photon energy.", "The 4f electrons of Nd are held in the core, so every transition from or to them is missing.", "The lowest plasmon is taken as the first energy at which ε₁ rises through zero with an ε₂ under 2, or under 5 if that zero is sharp. The strongest peak of energy loss can lie far higher. Over 8 eV ε₁ often grazes zero, so the plasmon can be many eV wide, and another zero could have counted. Its energy hasn't been tested against measurement.", "The remaining notes are on the crystal's structure and ground state.", "A real form can lie above another if it is made at high pressure or temperature. DFT can also misrank two forms, as r²SCAN puts rutile above anatase, and hcp Co above bcc.", "Nd is calculated as trivalent, with its 4f electrons held in the core, so their moment and levels are left out. Its PAW file is pslibrary's, regenerated with an added f projector that was set by agreement with VASP."], "values": {"unscreened_plasma_energy_of_free_electrons_eV": 3.63, "least_unscreened_plasma_energy_over_polarisations_eV": 3.31, "polarisation_of_plasmon_and_onset": "along c", "lowest_plasmon_eV": 12.88, "interband_onset_eV": null, "reflectance_percent": {"450 nm": 55, "550 nm": 58, "633 nm": 56, "650 nm": 57}, "permittivity_at_633_nm": {"ε1": -2.7, "ε2": 19}, "interband_ε2": {"0.5 eV": 90, "0.75 eV": 60, "1 eV": 34, "1.25 eV": 25, "1.5 eV": 26, "2 eV": 19, "3 eV": 12, "5 eV": 6.6}, "plasmonic_quality_−ε1/ε2_at_633_nm": 0.14, "colour_CIELAB": {"L*": 80, "a*": -2, "b*": 2, "C*": 3}, "sunlight_absorbed_by_an_opaque_piece_percent": 38, "daylight_through_a_10_nm_film_percent": 22, "width_of_hyperbolic_range_eV": 0.0, "absorption_of_a_small_sphere_in_water_um2_per_um3": {"400 to 700 nm": 17, "700 to 1350 nm": 5.3}, "mean_interband_ε2_from_800_to_2500_nm": 44}, "structure": {"cell": {"a": 7.509, "c": 3.814}, "sites": [["Nd", "4g", 0.1784, 0.6784, 0], ["Ni", "4h", 0.3844, 0.8844, 0.5], ["In", "2b", 0, 0, 0.5]], "relaxed_in": "r²SCAN", "starting_structure": "a calculated one from the Materials Project"}, "ground_state": {"method": "r²SCAN", "program": "our DFT code", "energy_above_hull_meV_per_atom": 25, "magnetic_order_without_4f_moments": "none"}, "notes_on_the_results": {"notes": ["The free electrons' plasma energy is 3.63 eV (3.3 across c and 4.2 along c). The plasmon is given for light polarised along c, where the crystal conducts best. That polarisation's ε₁ first rises through zero at 1.22 eV, but with an ε₂ of 26 that is too damped to count as a plasmon. The lowest zero that is sharp, or has little loss, is the plasmon at 12.88 eV.", "For light polarised along c, the ε₂ of the transitions between bands is already over 1 at 0.3 eV, the lowest energy that is looked at, so no onset is given. A clear window, in which it stays under 1 just above the plasmon, is looked for only where the plasmon lies under 5 eV.", "At 633 nm, by axis, ε is −4.3 + 18i across c and 0.70 + 21i along c. Depending on the polarisation, it reflects 57% across c and 54% along c, a contrast of 4 points by the unrounded values.", "The absorption of a small sphere of it in water has no strong, clear peak between 0.5 and 5 eV, but rises to 77 μm² per μm³ by 5 eV. The sphere's plasmon needs ε₁ near −3.5 and a small ε₂.", "From 1.92 eV to 2.16 eV, ε₁ is negative for one polarisation and positive for another, and that is the widest of several such stretches. But to count as hyperbolic it has to be larger in size than ε₂ in both, and no such range is 0.05 eV wide. Within that stretch it comes nearest at 2.04 eV, where ε is −3.8 + 19i across c and 1.7 + 22i along c.", "The remaining notes are on the crystal's structure and ground state.", "The crystal lies 25 meV per atom above another structure of this formula, one built by analogy with a form of Sm₂Ni₂In, in space group Cmmm."]}, "run_times": {"this_property": ["Our DFT code, r²SCAN single point with independent-particle optics (10 atoms, 256 k-points, 102 empty bands): 23 min on 4 vCPUs (AMD EPYC)."]}}